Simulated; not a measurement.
{"fragment": "Hacac", "formula": "C5H8O2", "abbreviations": {"Hacac": "acetylacetone (enol), C5H8O2"}, "face": "RhAl(110)", "about": "Part of a network of reactions for the thermal atomic layer deposition of RhAl on itself. The slab was cut from the crystal at rev-vdW-DF2's lattice (a = 2.990 Å), and is 6.4 Å thick, with its lowest 50% of atoms held and Al and Rh outermost. In rev-vdW-DF2 it had the lowest surface energy of 8 endings of 5 low-index faces that aren't polar, each in its smallest cell, at chemical potentials midway between those of the film's equilibria with its two neighbouring solids. In rev-vdW-DF2's tests of this slab with Cl, CO and an adatom, a finer k-mesh than the energies' moved an energy of adsorption by up to 0.04 eV (2.3%), a wider cell (where the site was the same) by 0.009 eV (0.5%), and more held layers by 0.06 eV (3.7%), where the percentages are of those energies' mean size.", "method": "Plane-wave PAW DFT. rev-vdW-DF2 made the structures and vibrations, from starts that learned potentials proposed, and r²SCAN+rVV10, optB88-vdW and RPBE are single points on those structures. optB88-vdW is close kin to rev-vdW-DF2, so their agreement shows little, and RPBE has no dispersion, so it binds large fragments too weakly. A star marks what is adsorbed. Each fragment is alone in its cell on a clean face, where a film that grows is crowded and rough. Energies are electronic, with no zero-point energy unless they say so. The slab is Al32Rh32, with its lowest 32 atoms held, in a cell of 1.01 nm² by 22.5 Å, with a dipole correction. Its k-mesh is 2×2 shifted for structures and 3×3 for energies, which are extrapolated from a Gaussian smearing of 0.2 eV. Each energy had a search for lower electronic states. rev-vdW-DF2's also tested for a magnet, and the other methods have spin only where it found one. Free molecules and solids were relaxed in rev-vdW-DF2 too, in cells and meshes of their own, and each method has one cutoff for them and the slab. Atoms count as bonded within 1.22 times the sum of their covalent radii plus 0.1 Å, and hollows of different stacking aren't told apart. Wavenumbers are with the slab held still, so by the reduced mass the stretch of a bond to one of its atoms is too low, by up to about half where that atom is much the lighter.", "search": "The learned potential PET-MAD relaxed 112 starts, which were made by docking it at random sites. It then tried 96 changes to the lowest. Another learned potential relaxed 144 more starts. DFT relaxed 5 of the proposed structures.", "known_errors": ["Against 9 binding energies of H, O and small molecules on Ru, Rh and Ir, derived from measurements, the mean absolute error was 0.33 eV (29% of the mean size) in rev-vdW-DF2, 0.49 (43%) in r²SCAN+rVV10, 0.33 (29%) in optB88-vdW and 0.29 (25%) in RPBE. In rev-vdW-DF2, all of them were too strong. RPBE's error is mostly that of NH₃ and two alkanes, which it binds too weakly or not at all. In rev-vdW-DF2, 7 differences between them of over 0.2 eV (0.61 on average) were 25% off, and 100% had the right sign. So rev-vdW-DF2 missed our pass mark (0.2 eV and 25%, with differences under 50% off and 85% right in sign). Trends between faces are barely tested. No measured case had a halogen, a precursor or a large ligand, or was on Mo or a compound.", "A random 75 early fragments were searched again, about three times as hard and from another seed. In rev-vdW-DF2 that found a state over 0.1 eV lower (3% of a mean formation energy) in 6 of them, by at most 0.8 eV. The larger ones among them had had about 50 to 65 starts on PET-MAD, where later ones have 112."], "adsorption_energy_eV": {"reaction": "Hacac(g) → Hacac*", "rev-vdW-DF2": -1.2, "r²SCAN+rVV10": -1.42, "optB88-vdW": -1.22, "RPBE": 0.55, "range": "1.97 eV, 179% of their mean size (0.22 eV without RPBE)", "signs": "differ, but only by RPBE's"}, "formation_energy_eV": {"reaction": "5 CH4(g) + 2 H2O(g) → Hacac* + 8 H2(g)", "rev-vdW-DF2": 4.1, "r²SCAN+rVV10": 4.6, "optB88-vdW": 4.01, "RPBE": 6.66, "range": "2.65 eV, 55% of their mean size (0.59 eV without RPBE)", "signs": "agree"}, "desorption": {"about": "Whole, by detailed balance with an ideal gas, assuming that every collision sticks with no barrier, on 15 sites a nm². It may react sooner. The adsorbate's atoms vibrate harmonically on a rigid slab, with imaginary modes and those under 50 cm⁻¹ raised to that, which understates the entropy of what is loosely bound.", "°C": [200, 300, 400], "rev-vdW-DF2_zero_point_change_on_adsorbing_eV": 0.0, "free_energy_of_adsorption_at_10_Pa_eV": {"rev-vdW-DF2": [0.34, 0.67, 0.98], "r²SCAN+rVV10": [0.12, 0.44, 0.76], "optB88-vdW": [0.32, 0.65, 0.96]}, "log10_rate_constant_per_s": {"rev-vdW-DF2": [7.6, 9.7, 11.2], "r²SCAN+rVV10": [5.2, 7.8, 9.5], "optB88-vdW": [7.3, 9.5, 11.0], "range": [2.4, 1.9, 1.7]}, "unbound_at_this_structure_or_too_weakly_bound_for_a_rate_in": ["RPBE"]}, "in_rev-vdW-DF2": {"bonded": "C to 1 Rh (×3); O to 1 Al (×2)", "bonds_to_the_slab_Å": {"C5–Rh(s)": [2.27], "O6–Al(s)": [1.88], "C7–Rh(s)": [2.24], "C9–Rh(s)": [2.2], "O14–Al(s)": [1.92]}, "own_bonds_Å": {"C1–C5": 1.51, "C5–O6": 1.39, "C5–C7": 1.43, "C7–C9": 1.48, "C9–C10": 1.52, "C9–O14": 1.49}, "bader_charge_e": -1.14, "bader_charges_e": {"C1": 0.03, "C5": 0.44, "O6": -1.28, "C7": -0.11, "C9": 0.25, "C10": 0.04, "O14": -1.22}, "work_function_eV": {"clean": 5.05, "with_it": 4.35}, "d_band_centre_of_the_bonded_atoms_when_clean_eV": -1.61, "largest_move_of_a_slab_atom_Å": 0.3, "wavenumbers_cm-1": "107 117 128 161 197 237 257 263 293 322 344 378 435 448 508 568 648 713 809 870 900 916 989 1001 1005 1033 1129 1154 1245 1348 1350 1393 1398 1402 1422 1425 1426 2778 2872 2897 2936 2997 3001 3026 3036", "poses_and_their_eV_above_it_on_the_structures_mesh": [["O to 1 Al (×2); C to 1 Rh (×2)", -0.01], ["C to 1 Rh (×3); O to 1 Al (×2)", 0.0], ["C to 1 Rh (×2); O to 1 Al", 0.09], ["C to 1 Rh (×3); O to 2 Al; O to 1 Al", 0.19], ["O to 1 Al (×2); C to 1 Rh", 0.34]], "structure_Å": "C1 0.00 0.00 2.78; H2 0.28 -0.25 3.82; H3 -0.42 -0.92 2.33; H4 -0.78 0.77 2.80; C5 1.25 0.45 2.07; O6 2.23 -0.54 2.03; C7 1.57 1.84 2.03; H8 0.80 2.51 2.45; C9 2.91 2.47 1.92; C10 3.27 3.39 3.07; H11 3.25 2.82 4.03; H12 4.27 3.82 2.93; H13 2.54 4.21 3.14; O14 3.92 1.37 1.87; H15 3.46 0.51 2.19; Rh(s) 1.08 1.23 -0.07; Al(s) 2.17 -1.27 0.30; Rh(s) 2.89 3.50 -0.02; Al(s) 3.98 1.13 -0.03"}, "run_times": ["a search for a fragment's poses with the learned potential PET-MAD (79 atoms): 598 s on 16 vCPUs (Intel Xeon).", "relaxations with a learned potential, and not DFT (79 atoms): 26 s on one shared H100.", "rev-vdW-DF2 relaxation of a slab, 6 runs (64 to 79 atoms): 21 to 323 s each on 16 vCPUs (AMD EPYC, Intel Xeon).", "rev-vdW-DF2 single point on a slab, with a search for lower electronic states, 4 runs (64 to 79 atoms): 12 to 507 s each on 16 vCPUs (AMD EPYC, Intel Xeon).", "r²SCAN+rVV10 single point on a slab, with a search for lower electronic states, 2 runs (64 to 79 atoms): 55 to 88 s each on 16 vCPUs (AMD EPYC).", "optB88-vdW single point on a slab, with a search for lower electronic states, 2 runs (64 to 79 atoms): 19 to 54 s each on 16 vCPUs (AMD EPYC).", "RPBE single point on a slab, with a search for lower electronic states, 2 runs (64 to 79 atoms): 16 to 35 s each on 16 vCPUs (AMD EPYC, Intel Xeon).", "rev-vdW-DF2 force constants of an adsorbate by finite differences in the DFT code, 3 runs (79 atoms): 458 to 741 s each on 16 vCPUs (AMD EPYC, Intel Xeon)."]}